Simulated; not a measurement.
{"formula": "Y4Zr3O12", "space_group": "P-1", "property": "Seebeck coefficient against doping and temperature", "of": {"carriers": "holes"}, "method": {"name": "Boltzmann equation at a constant relaxation time, on r²SCAN's bands with spin–orbit coupling", "program": "The DFT code and BoltzTraP2 26.3.1"}, "notes": ["BoltzTraP2 interpolated the bands from 257 k-points that symmetry leaves distinct, and misses further points near the edges by about 2 meV.", "Each mass is that of one parabolic band with as many holes and the same conductivity or Seebeck coefficient.", "The values without an axis are for grains of all orientations side by side. In so low a symmetry the axes are the conductivity's principal ones, which are found anew at each doping and temperature.", "While one sign of carrier conducts, the coefficient depends on how the relaxation time changes with energy, and not on its length. The second set of values has scattering in proportion to the density of states, which in doped crystals missed measurements by more, nearly always falling short, and sometimes had the wrong sign.", "Doping only moves the Fermi level in the static crystal's bands, which is crude at 10²¹ per cm³. Phonon drag and polarons are left out, and whether the crystal can be so doped or so heated isn't calculated.", "The remaining notes are on the crystal's structure and ground state.", "The gap in r²SCAN is typically 20 to 30% too narrow, by our tests."], "caution": "Some of these results are doubtful; see the notes after them.", "values": {"net_doping_per_cm3": [1e+18, 1e+19, 1e+20, 1e+21], "seebeck_coefficient_microvolt_per_K": {"300 K": [713, 515, 320, 144], "600 K": [801, 602, 404, 210], "900 K": [847, 649, 451, 255]}, "seebeck_coefficient_with_scattering_by_density_of_states_microvolt_per_K": {"300 K": [624, 426, 232, 65], "600 K": [734, 536, 338, 149], "900 K": [795, 596, 399, 205]}, "seebeck_coefficient_by_axis_microvolt_per_K": {"best conducting": {"300 K": [709, 511, 316, 137], "600 K": [789, 591, 393, 198], "900 K": [834, 636, 438, 242]}, "second": {"300 K": [699, 501, 308, 146], "600 K": [810, 612, 414, 223], "900 K": [859, 661, 463, 267]}, "third": {"300 K": [749, 551, 354, 162], "600 K": [819, 621, 423, 227], "900 K": [862, 664, 466, 269]}}, "conductivity_over_relaxation_time_1e18_per_ohm_m_s": {"300 K": [0.0079, 0.079, 0.76, 6.1], "600 K": [0.0043, 0.043, 0.42, 3.8], "900 K": [0.0029, 0.029, 0.29, 2.7]}, "conductivity_over_relaxation_time_by_axis_1e18_per_ohm_m_s": {"best conducting": {"300 K": [0.014, 0.14, 1.3, 11], "600 K": [0.0069, 0.069, 0.68, 6.0], "900 K": [0.0044, 0.044, 0.44, 4.1]}, "second": {"300 K": [0.0062, 0.061, 0.59, 4.5], "600 K": [0.0033, 0.033, 0.33, 3.0], "900 K": [0.0024, 0.024, 0.23, 2.2]}, "third": {"300 K": [0.0038, 0.038, 0.38, 3.4], "600 K": [0.0026, 0.026, 0.25, 2.3], "900 K": [0.0019, 0.019, 0.19, 1.8]}}, "fermi_level_below_the_valence_band_top_eV": {"300 K": [-0.15, -0.09, -0.03, 0.04], "600 K": [-0.38, -0.26, -0.14, -0.01], "900 K": [-0.62, -0.45, -0.27, -0.08]}, "conductivity_mass_in_electron_masses": {"300 K": [3.6, 3.6, 3.7, 4.6], "600 K": [6.6, 6.6, 6.7, 7.5], "900 K": [9.7, 9.7, 9.8, 11]}, "seebeck_mass_in_electron_masses": {"300 K": [5.5, 5.5, 5.5, 5.7], "600 K": [5.4, 5.4, 5.4, 5.3], "900 K": [5.2, 5.2, 5.2, 5.1]}, "highest_power_factor_over_relaxation_time_1e10_W_per_m_K2_s": {"300 K": 13, "600 K": 17, "900 K": 17}, "doping_at_that_power_factor_per_cm3": {"300 K": 7e+20, "600 K": 1e+21, "900 K": 1e+21}, "seebeck_coefficient_at_that_power_factor_microvolt_per_K": {"300 K": 171, "600 K": 210, "900 K": 255}, "gap_of_these_bands_eV": 4.71}, "structure": {"cell": {"a": 6.318, "b": 6.37, "c": 6.552, "alpha": 99.88, "beta": 98.48, "gamma": 99.61}, "sites": [["Y", "2i", 0.3027, 0.1345, 0.6097], ["Y", "2i", 0.3871, 0.6996, 0.8659], ["Zr", "1a", 0, 0, 0], ["Zr", "2i", 0.1518, 0.6025, 0.3301], ["O", "2i", 0.0224, 0.6788, 0.8823], ["O", "2i", 0.0787, 0.9126, 0.3046], ["O", "2i", 0.1716, 0.4303, 0.5746], ["O", "2i", 0.3138, 0.0662, 0.9406], ["O", "2i", 0.4114, 0.8115, 0.5657], ["O", "2i", 0.4137, 0.5837, 0.1795]], "relaxed_in": "r²SCAN", "starting_structure": "a calculated one from the Materials Project"}, "ground_state": {"method": "r²SCAN", "program": "dft", "energy_above_hull_meV_per_atom": 0, "magnetic_order": "none"}, "notes_on_the_results": {"notes": ["The bands have a gap of 4.71 eV, against a gap of 4.71 eV without spin–orbit coupling.", "Within 0.3 eV of their top, the valence bands have maxima at a point near k = (0.05, 0.33, −0.28) (2 valleys), at the zone-boundary point k = (0.5, −0.5, 0) (one valley, 0.06 eV lower), at Γ (one valley, 0.08 eV lower), at a point near k = (−0.2, 0.3, 0.23) (2 valleys, 0.17 eV lower) and further off at other points. Here k is in the reciprocal axes of the conventional cell. Valleys with a barrier of under 15 meV between them count as one.", "The highest power factor is sought among the dopings of 10¹⁷ to 10²¹ per cm³ that give the coefficient the carriers' own sign, and leave the Fermi level within 0.5 eV of the gap. At 600 and 900 K it is still rising at one of those limits."], "on_the_method": {"known_error": "In our only tests with gaps over 1 eV in r²SCAN, on three oxides and TiCoSb, whose gaps reach 2.2 eV, it fell short of all 14 measured coefficients, typically by a third."}}, "run_times": {"this_property": ["r²SCAN+SOC single point with band energies, 2 runs (19 atoms, 48 k-points): 38 s (bands at 86 k-points) and 79 s (bands at 211 k-points) on 16 vCPUs (AMD EPYC).", "BoltzTraP2, band interpolation and Boltzmann transport (19 atoms, 20 bands, 257 irreducible k-points): 5 s on 4 vCPUs (AMD EPYC).", "BoltzTraP2, band interpolation and search for valleys (19 atoms, 20 bands, 257 irreducible k-points): 2 s on 4 vCPUs (AMD EPYC).", "Together these used 32 vCPU-minutes."]}}